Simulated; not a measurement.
{"formula": "Fe4CoPt3", "space_group": "I4/mmm", "property": "electric field gradients and quadrupole couplings", "method": {"name": "r²SCAN", "program": "dft", "known_error": "These runs use the DFT code's usual PAW data, as the ground state did."}, "notes": ["The gradients are for atoms at rest. Vzz is the tensor's principal value of largest size. A coupling is the size of eQVzz/h, for the isotope's tabulated quadrupole moment Q (Stone, IAEA, INDC(NDS)-0833, 2021). A site's number counts its element's sites in the structure's order.", "Spin–orbit coupling is left out, which can move the gradients at and beside Pt. In our tests it moved some heavy elements' by next to nothing, and Bi's in Bi₂Se₃ by over half.", "The gradients are those of the magnetic state, whose order, uneven filling of the orbitals or slight distortion can give a site a gradient or an asymmetry that the structure's symmetry forbids. Where it makes a site's atoms differ, the largest is given. An NQR line leaves out the hyperfine field of that order, which would split it.", "The remaining notes are on the crystal's structure and ground state.", "r²SCAN puts the magnetic metals Cr, Fe and Co too low in energy beside many of their compounds, so one that has been made can seem unstable, most of all where that element is among its competing phases.", "r²SCAN can give a metal moments that are too large, or that the real one lacks, and can choose the wrong order."], "caution": "Some of these results are doubtful; see the notes after them.", "values": {"sites": {"Fe": {"Vzz_1e21_V_per_m2": 0.7, "asymmetry": 0.24}, "Co": {"Vzz_1e21_V_per_m2": 1.51, "asymmetry": 0.0, "isotope": "59Co", "quadrupole_coupling_size_MHz": 15.3, "highest_NQR_line_MHz": 3.28}, "Pt1": {"Vzz_1e21_V_per_m2": 1.81, "asymmetry": 0.0, "Vzz_axis": "along c"}, "Pt2": {"Vzz_1e21_V_per_m2": 8.68, "asymmetry": 0.0, "Vzz_axis": "along c"}}}, "structure": {"cell": {"a": 3.876, "c": 14.251}, "sites": [["Fe", "8g", 0, 0.5, 0.1202], ["Co", "2a", 0, 0, 0], ["Pt", "2b", 0, 0, 0.5], ["Pt", "4e", 0, 0, 0.2497]], "relaxed_in": "r²SCAN", "starting_structure": "a calculated one from the Alexandria database"}, "ground_state": {"method": "r²SCAN", "program": "dft", "energy_above_hull_meV_per_atom": 56, "magnetic_order": "ferromagnetic"}, "notes_on_the_results": {"notes": ["By Löwdin's projections in the DFT code, Pt1's d orbitals hold 9.08 electrons, and dxy + dx²−y² − (dxz + dyz)/2 − dz² is −0.01, with z along the axis of Vzz; Pt2's d orbitals hold 9.06 electrons, and dxy + dx²−y² − (dxz + dyz)/2 − dz² is −0.06, with z along the axis of Vzz. These counts move charge from anions to cations, so they compare only between sites with like neighbours, and to about 0.03 electron. A positive imbalance makes Vzz more positive, but uneven p orbitals, which aren't counted, often outweigh it.", "The gradient at Pt1 and Pt2 is what is left of large parts that cancel.", "At Fe and Co, a coarser mesh of k-points may change the gradient by up to a quarter, or by 0.04 × 10²¹ V/m² where it is small.", "We haven't compared a gradient at Pt1 and Pt2 with measurement, so the known error doesn't cover it."]}, "run_times": {"this_property": ["r²SCAN single point with electric field gradients (8 atoms, 3,888 k-points, spin-polarised): 1.8 min on 16 vCPUs (Intel Xeon).", "r²SCAN single point with electric field gradients on a coarser k-mesh as a check (8 atoms, 1,728 k-points, spin-polarised): 3.3 min on 4 vCPUs (Intel Xeon).", "r²SCAN single point (8 atoms, 800 k-points, spin-polarised): 88 s on 4 vCPUs (AMD EPYC).", "Together these used 48 vCPU-minutes."]}}